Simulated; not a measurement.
{"material": "amorphous SiO₂/largely crystalline HfO₂ with an oxide layer of 50% Nb and 50% Tl", "family": "dipole layers between amorphous silica and largely crystalline hafnia", "design": {"dopant": "Nb", "codopant": "Tl", "share": 50}, "added_cations_1e14_per_cm2": {"Nb": 3.63, "Tl": 3.63}, "method": "Learned potentials made this structure. NEP89 quenched the two films, and PET-MAD relaxed them, and then, with every mass set to 25 u, melted the middle of the stack at 5000 K, held it at 3200 K for 4.5 ps, cooled it to 1400 K in 9 ps and then to 100 K, and relaxed it. r²SCAN at 500 eV (PAW, Γ point, dipole correction) then relaxed it for up to 12 steps, towards 0.12 eV/Å. Atoms tagged 0 stayed where the potentials put them, and those tagged 2 moved as one body. The undoped stacks' and crystalline oxides' values were calculated beforehand in the DFT code, with the same PAW files. A threshold shift is the vacuum step of a blank, which is the same stack with a layer of HfO₂, less this stack's.", "check_against_measurements": "This method missed its check: for six elements, differences between mean shifts were 0.32 V off, where 0.25 was allowed and predicting no change gives 0.44. That supports a large change's direction, and not its size. The other quantities are unchecked. No measured shift was compared for Nb. No measured shift was compared for Tl.", "limits": "There is no silicon channel, gate metal or fixed charge, and the layer was put at the interface by hand. The potentials have no explicit long-range electrostatics. PET-MAD's energies favour large dipoles more than r²SCAN's do, so it probably exaggerates differences between layers. The slab's free faces can set its gap. The melt's height is fixed by an assumed volume for each oxide, which the added thickness mostly repeats.", "note": "This is one small glass. Its step scatters from glass to glass by 0.6 to 1.2 V, depending on the layer, so only the mean of many is a prediction. A state's shares are as the DFT code divides it among the atoms, and another division would give other shares.", "zero_of_the_shifts": "The blank only adds HfO₂ to HfO₂, which should shift nothing, yet its vacuum step lies 0.26 ± 0.05 V from that of the stack with no layer, for an unknown cause. So the zero of these shifts is unsure by about that much, and those from the blank were mostly more negative than the measured ones.", "threshold_shift_of_all_cells_V": {"mean": -0.577, "standard_error": 0.077, "cells": 125, "mean_from_the_stack_with_no_layer": -0.313}, "r2SCAN": {"vacuum_step_hafnia_less_silica_eV": -0.849, "slab_gap_eV": 2.853, "highest_filled_state_shares": {"O": 0.93, "Si": 0.06, "Hf": 0.0, "Nb": 0.0, "Tl": 0.01}, "lowest_empty_state_shares": {"O": 0.36, "Si": 0.01, "Hf": 0.02, "Nb": 0.6, "Tl": 0.01}, "threshold_shift_V": -0.846, "largest_force_left_eV_per_angstrom": 0.525, "dopants": {"Nb": {"effective_coordination_number": 5.02, "oxygen_bond_angstrom": 1.937, "share_of_its_oxygens_on_Si": 0.3, "share_of_its_oxygens_on_Hf": 0.65}, "Tl": {"effective_coordination_number": 5.15, "oxygen_bond_angstrom": 2.77, "share_of_its_oxygens_on_Si": 0.67, "share_of_its_oxygens_on_Hf": 0.5}}, "Si_O_Si_bridges": 42, "oxygens_on_one_Si": 11, "O_O_bonds": 0}, "structure_from_the_learned_potentials": {"cell_angstrom": [10.5, 10.5, 29.0], "elements": "O O O O O Si Si O O O O O O O Si O O Si O O O Si Si Si Si O O Si O O O Si O Si O O O O O O O Si O O O Si O Si O O Si Si O O Si O Si O O Si Si O O O Si O Si O O Si O Si O O O O Hf Hf O Hf Hf O O O O O O O O Hf O O Hf Hf O Hf O Hf Hf O O O Hf O Hf Hf O Hf O Hf O O O O Hf O Hf Hf O Hf O Hf O Hf O O O O O O O O O O O O O O O Hf Hf Hf O O O Nb Tl Tl O Nb O O Tl O O O O Nb O O O Nb O Tl", "tags": "00010000110000011110000101110100111110010010011010111110110100111001111021121221221111122221212221111121122211212212122211121112221211222121211211111111111111111111", "positions_angstrom": [[8.595, 2.858, 5.04], [7.49, 2.323, 7.35], [4.572, 2.184, 7.634], [3.648, 4.712, 9.483], [8.938, 7.068, 8.291], [7.246, 3.088, 5.941], [4.482, 1.883, 6.045], [7.182, 4.684, 6.223], [7.992, 3.414, 11.626], [5.783, 0.172, 9.051], [0.291, 10.341, 7.704], [3.583, 8.041, 5.588], [9.866, 8.601, 5.998], [5.073, 6.066, 6.152], [10.054, 2.414, 5.642], [10.172, 4.66, 11.328], [3.259, 3.887, 11.94], [4.664, 1.229, 8.97], [5.509, 10.425, 11.582], [5.875, 2.416, 5.361], [7.478, 7.368, 6.19], [3.532, 6.531, 6.192], [8.811, 2.454, 8.272], [5.63, 8.923, 10.84], [6.568, 6.095, 6.726], [8.824, 3.78, 9.18], [6.582, 6.999, 14.406], [6.618, 3.652, 12.444], [2.935, 6.519, 7.712], [4.662, 2.314, 10.422], [10.207, 0.818, 5.304], [3.209, 9.513, 6.176], [5.693, 4.512, 11.372], [0.405, 8.859, 11.049], [9.922, 8.008, 17.638], [9.768, 9.516, 10.132], [9.04, 1.173, 9.199], [2.65, 5.409, 5.378], [6.499, 6.269, 8.348], [3.209, 0.604, 9.524], [4.184, 0.282, 5.8], [2.167, 3.931, 5.919], [1.264, 5.775, 9.687], [8.343, 9.506, 7.817], [10.048, 2.59, 7.252], [7.603, 6.944, 9.343], [5.904, 2.216, 12.692], [9.527, 10.202, 8.714], [8.031, 5.893, 10.494], [0.786, 3.398, 5.216], [4.302, 3.988, 10.742], [0.603, 9.594, 14.155], [5.547, 8.059, 12.245], [1.764, 9.007, 10.187], [0.653, 5.931, 11.183], [2.064, 4.099, 7.554], [3.09, 9.476, 9.372], [3.467, 1.254, 12.808], [1.741, 9.798, 5.58], [8.718, 4.445, 10.631], [8.673, 8.107, 7.022], [3.147, 9.31, 7.778], [10.41, 7.341, 11.232], [2.361, 5.538, 15.458], [5.213, 7.398, 13.686], [3.262, 2.797, 5.514], [2.335, 5.307, 8.624], [6.934, 8.248, 10.074], [4.257, 8.596, 10.054], [4.798, 1.328, 11.92], [4.242, 6.101, 13.458], [0.245, 10.005, 6.114], [4.01, 2.756, 23.894], [5.155, 2.714, 20.31], [2.546, 4.682, 18.223], [1.568, 2.755, 23.954], [9.31, 1.136, 19.773], [2.717, 4.505, 23.528], [9.218, 8.004, 21.94], [2.566, 1.887, 14.661], [0.129, 6.254, 22.43], [9.258, 9.76, 23.89], [10.459, 6.178, 20.347], [7.5, 5.357, 19.56], [6.055, 7.924, 19.041], [5.233, 9.888, 20.255], [3.918, 3.569, 14.842], [9.258, 2.759, 23.892], [6.816, 2.757, 23.947], [2.716, 1.004, 23.527], [6.497, 1.007, 22.129], [4.683, 6.124, 20.092], [7.963, 4.506, 23.521], [3.753, 4.252, 19.866], [1.568, 9.753, 23.953], [0.131, 2.756, 22.424], [9.22, 1.013, 21.936], [1.098, 2.927, 18.32], [3.87, 0.916, 19.851], [10.374, 9.879, 20.197], [1.645, 5.953, 12.446], [9.717, 9.126, 14.913], [2.717, 8.003, 23.53], [3.659, 0.425, 15.616], [7.038, 5.355, 15.514], [5.379, 6.257, 22.42], [6.493, 4.507, 22.13], [7.964, 8.006, 23.522], [8.056, 2.82, 19.783], [6.211, 9.743, 18.203], [3.97, 1.007, 21.942], [7.384, 9.26, 16.611], [6.817, 6.257, 23.945], [4.01, 9.759, 23.899], [0.959, 8.697, 18.922], [3.968, 8.011, 21.943], [4.005, 8.143, 19.774], [7.966, 1.007, 23.519], [1.245, 1.006, 22.138], [0.132, 9.754, 22.423], [10.232, 4.292, 18.038], [6.55, 2.643, 18.541], [2.622, 2.512, 19.658], [5.379, 2.756, 22.421], [5.13, 1.071, 18.197], [4.32, 8.917, 17.586], [0.038, 2.819, 20.265], [1.243, 4.507, 22.142], [1.57, 6.254, 23.96], [4.013, 6.257, 23.896], [10.425, 1.322, 18.087], [6.818, 9.757, 23.948], [1.715, 9.413, 17.211], [2.656, 9.835, 19.743], [9.214, 4.513, 21.937], [3.966, 4.511, 21.94], [9.258, 6.256, 23.901], [7.644, 0.623, 18.663], [1.245, 8.001, 22.141], [6.141, 6.012, 18.442], [5.379, 9.758, 22.424], [9.338, 4.682, 19.824], [5.007, 4.117, 18.311], [6.495, 8.008, 22.131], [6.934, 4.256, 13.868], [2.768, 4.905, 13.563], [6.295, 10.304, 14.408], [1.003, 1.942, 11.547], [0.464, 9.562, 12.503], [8.78, 7.918, 16.239], [4.477, 8.439, 14.712], [0.929, 0.674, 14.48], [9.057, 1.12, 16.044], [7.147, 3.74, 16.939], [2.221, 2.76, 16.554], [7.445, 6.682, 17.095], [1.533, 3.411, 13.771], [3.508, 4.536, 16.532], [5.076, 5.648, 16.4], [2.329, 7.337, 19.182], [8.967, 6.298, 15.243], [3.172, 9.221, 16.029], [1.848, 8.696, 14.634], [10.134, 4.192, 15.472]]}, "structure_after_r2SCAN": {"cell_angstrom": [10.5, 10.5, 29.0], "elements": "O O O O O Si Si O O O O O O O Si O O Si O O O Si Si Si Si O O Si O O O Si O Si O O O O O O O Si O O O Si O Si O O Si Si O O Si O Si O O Si Si O O O Si O Si O O Si O Si O O O O Hf Hf O Hf Hf O O O O O O O O Hf O O Hf Hf O Hf O Hf Hf O O O Hf O Hf Hf O Hf O Hf O O O O Hf O Hf Hf O Hf O Hf O Hf O O O O O O O O O O O O O O O Hf Hf Hf O O O Nb Tl Tl O Nb O O Tl O O O O Nb O O O Nb O Tl", "tags": "00010000110000011110000101110100111110010010011010111110110100111001111021121221221111122221212221111121122211212212122211121112221211222121211211111111111111111111", "positions_angstrom": [[8.595, 2.858, 5.04], [7.49, 2.323, 7.35], [4.572, 2.184, 7.634], [3.681, 4.693, 9.437], [8.938, 7.068, 8.291], [7.246, 3.088, 5.941], [4.482, 1.883, 6.045], [7.182, 4.684, 6.223], [8.07, 3.31, 11.498], [5.79, 0.116, 8.885], [0.291, 10.341, 7.704], [3.583, 8.041, 5.588], [9.866, 8.601, 5.998], [5.073, 6.066, 6.152], [10.054, 2.414, 5.642], [10.197, 4.665, 11.341], [3.332, 3.806, 11.852], [4.699, 1.201, 8.934], [5.672, 10.406, 11.45], [5.875, 2.416, 5.361], [7.478, 7.368, 6.19], [3.532, 6.531, 6.192], [8.811, 2.454, 8.272], [5.677, 8.884, 10.771], [6.568, 6.095, 6.726], [8.87, 3.815, 9.121], [6.872, 6.949, 14.065], [6.719, 3.587, 12.339], [2.935, 6.519, 7.712], [4.776, 2.267, 10.362], [10.207, 0.818, 5.304], [3.209, 9.513, 6.176], [5.778, 4.438, 11.276], [0.465, 8.852, 11.011], [10.149, 7.854, 17.658], [9.799, 9.49, 10.113], [9.034, 1.171, 9.2], [2.65, 5.409, 5.378], [6.499, 6.269, 8.348], [3.264, 0.575, 9.546], [4.184, 0.282, 5.8], [2.167, 3.931, 5.919], [1.282, 5.765, 9.701], [8.343, 9.506, 7.817], [10.048, 2.59, 7.252], [7.625, 6.91, 9.336], [6.035, 2.151, 12.645], [9.527, 10.202, 8.714], [8.059, 5.868, 10.487], [0.786, 3.398, 5.216], [4.372, 3.941, 10.662], [0.865, 9.644, 14.04], [5.547, 8.057, 12.168], [1.801, 8.942, 10.124], [0.698, 5.922, 11.211], [2.064, 4.099, 7.554], [3.127, 9.456, 9.36], [3.617, 1.169, 12.739], [1.741, 9.798, 5.58], [8.774, 4.43, 10.594], [8.673, 8.107, 7.022], [3.147, 9.31, 7.778], [10.476, 7.345, 11.28], [2.675, 5.493, 15.365], [5.376, 7.292, 13.585], [3.262, 2.797, 5.514], [2.335, 5.307, 8.624], [7.002, 8.237, 10.047], [4.305, 8.565, 9.994], [4.942, 1.271, 11.859], [4.441, 5.988, 13.304], [0.245, 10.005, 6.114], [4.478, 2.847, 23.68], [5.634, 2.831, 20.104], [2.945, 4.722, 18.048], [2.037, 2.846, 23.741], [9.757, 1.144, 19.558], [3.186, 4.596, 23.315], [9.686, 8.096, 21.726], [2.861, 1.798, 14.627], [0.598, 6.345, 22.216], [9.727, 9.851, 23.676], [10.867, 6.386, 20.04], [7.966, 5.459, 19.28], [6.521, 7.996, 18.863], [5.708, 9.992, 20.059], [4.186, 3.508, 14.664], [9.726, 2.85, 23.679], [7.285, 2.848, 23.733], [3.185, 1.096, 23.314], [6.966, 1.098, 21.915], [5.224, 6.162, 19.907], [8.432, 4.598, 23.308], [4.183, 4.356, 19.671], [2.037, 9.844, 23.739], [0.6, 2.848, 22.21], [9.689, 1.104, 21.723], [1.535, 2.98, 18.195], [4.254, 0.925, 19.654], [10.821, 9.88, 19.986], [1.729, 5.9, 12.432], [10.009, 9.138, 14.811], [3.185, 8.095, 23.316], [3.708, 0.312, 15.652], [7.382, 5.389, 15.288], [5.848, 6.348, 22.206], [6.962, 4.598, 21.916], [8.433, 8.097, 23.308], [8.536, 2.901, 19.509], [6.61, 9.795, 18.008], [4.438, 1.098, 21.729], [7.83, 9.359, 16.417], [7.286, 6.348, 23.732], [4.479, 9.85, 23.686], [1.194, 8.22, 19.06], [4.437, 8.102, 21.729], [4.453, 8.216, 19.576], [8.435, 1.098, 23.306], [1.714, 1.097, 21.925], [0.601, 9.846, 22.21], [10.692, 4.39, 17.876], [6.94, 2.692, 18.37], [3.073, 2.585, 19.512], [5.848, 2.848, 22.207], [5.54, 1.134, 17.996], [4.717, 8.971, 17.478], [0.478, 2.886, 20.076], [1.712, 4.598, 21.929], [2.039, 6.345, 23.747], [4.481, 6.348, 23.683], [10.818, 1.419, 17.867], [7.286, 9.849, 23.734], [2.064, 8.733, 17.207], [3.106, 9.832, 19.61], [9.683, 4.604, 21.724], [4.435, 4.602, 21.726], [9.727, 6.347, 23.688], [8.051, 0.655, 18.55], [1.714, 8.092, 21.927], [6.544, 6.081, 18.237], [5.847, 9.849, 22.21], [9.732, 4.717, 19.611], [5.397, 4.174, 18.089], [6.964, 8.099, 21.917], [7.114, 4.227, 13.721], [2.923, 4.853, 13.491], [7.304, 9.724, 13.783], [1.163, 1.998, 11.568], [0.589, 9.643, 12.406], [9.156, 7.91, 16.163], [4.718, 8.209, 14.754], [1.122, 0.725, 14.385], [9.279, 1.129, 15.913], [7.548, 3.865, 16.765], [2.641, 2.74, 16.476], [7.627, 6.846, 16.779], [1.746, 3.354, 13.777], [3.91, 4.491, 16.367], [5.424, 5.627, 16.138], [2.865, 7.173, 19.288], [9.306, 6.302, 15.128], [3.414, 9.035, 15.977], [2.126, 8.761, 14.442], [10.346, 4.114, 15.404]]}, "run_times": ["melt and quench of 2 cells with the learned potential PET-MAD, 64 runs (164 atoms): 2,164 to 11,485 s each on 4 vCPUs (AMD EPYC, Intel Xeon).", "r²SCAN relaxation, 126 runs (164 atoms): 118 to 1,470 s each on 16 vCPUs (AMD EPYC, Intel Xeon).", "HSE06 single point, 4 runs (164 atoms): 446 to 1,003 s each on 16 vCPUs (AMD EPYC, Intel Xeon)."]}